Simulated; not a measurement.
{"formula": "Bi2Ti4O11", "space_group": "C2/m", "property": "relaxed structure and formation energy", "method": {"name": "r²SCAN", "program": "dft", "known_error": "On oxides and halides in our tests, it missed measured formation enthalpies by 0.07 eV per atom and volumes by 1% on average. Its competing phases and elements may have used one too. Put on one zero, their energies agreed within 0.13 meV per atom in nine of ten, but about one magnetic run in fifty ended in another state."}, "notes": ["A learned potential took the relaxation's first steps, and DFT finished it. No distortion of lower symmetry was looked for, except any that an order of spins or orbitals brings, so the crystal may be unstable against one.", "The values with spin–orbit coupling rest on a further run, with no atom moved. All the others leave it out. In our tests on four compounds of Pb, formation energies lay 0.12 eV per atom below measured enthalpies on average without the coupling, and 0.03 below with it.", "The hull is built from a list of measured and predicted phases of these elements, in the same method. Most of those were relaxed by a learned potential and then loosely by DFT, which in a few left the potential's cell as it was.", "In our tests the cohesive energies of 22 transition metals missed by 0.4 eV per atom on average, and a compound carries its elements' errors in proportion.", "Without spin–orbit coupling, which lowers free atoms of Tl, Pb, Bi and Po, the cohesive energy is too high.", "A label such as Ti1 counts that element's sites, in the structure's order.", "The formation energy is relative to rhombohedral Bi, ω-Ti (lower in r²SCAN than its usual form) and O₂ molecules."], "caution": "Some of these results are doubtful; see the notes after them.", "values": {"formation_energy_eV_per_atom": -2.75, "energy_above_hull_meV_per_atom": 0, "cohesive_energy_eV_per_atom": 5.96, "band_gap_eV": 2.5, "gap_is_direct": false, "least_direct_gap_eV": 2.93, "density_g_per_cm3": 6.29, "volume_Å3_per_atom": 12.2, "magnetic_order": "none", "formation_energy_with_spin_orbit_eV_per_atom": -2.695, "band_gap_with_spin_orbit_eV": 2.5, "least_direct_gap_with_spin_orbit_eV": 2.92, "dimensions_of_bonding": 3, "is_polar": false, "nearest_neighbours_Å": {"Ti–O": 1.8, "Bi–O": 2.14}, "neighbours": {"Bi": "5 O (1 at 2.14, 2 at 2.37 and 2 at 2.45 Å)", "Ti1 and Ti2": "6 O at 1.80 to 2.25 Å [TiO₆ octahedron, uneven bonds, angles 78 to 102°]", "O1 and O3": "2 Ti at 1.80 to 1.87 Å (169 to 180° apart)", "O2": "2 Ti at 1.98 and 2.02 Å (101° apart) and 2 Bi at 2.45 Å", "O4": "3 Bi (1 at 2.14 and 2 at 2.37 Å) and 1 Ti at 2.25 Å", "O5 and O6": "3 Ti at 1.91 to 2.09 Å"}, "shortest_distances_of_other_pairs_Å": {"Ti–Ti": 3.05, "Bi–Ti": 3.55, "Bi–Bi": 3.56}, "lowest_mixture_of_other_formulas": [{"formula": "Bi4Ti3O12", "space_group": "Aea2", "share_of_atoms": 0.559, "formation_energy_eV_per_atom": -2.29, "structure_is_from": "the Materials Project"}, {"formula": "TiO2", "space_group": "I4_1/amd", "share_of_atoms": 0.441, "formation_energy_eV_per_atom": -3.326, "structure_is_from": "the Materials Project"}], "energy_above_that_mixture_meV_per_atom": -2}, "measured": ["Measured on Bi2Ti4O11 (C2/c): density 6.1 g/cm³ (single crystal, pycnometric).", "Measured on Bi2Ti4O11 (monoclinic, C2/c): optical gap 3.24 eV (powder, UV-Vis diffuse reflectance).", "Measured: volume 12.24 Å³/atom (diffraction)."], "structure": {"cell": {"a": 14.724, "b": 3.777, "c": 10.165, "beta": 132.8}, "sites": [["Bi", "4i", 0.3897, 0, 0.1401], ["Ti", "4i", 0.1191, 0, 0.5331], ["Ti", "4i", 0.1618, 0, 0.2184], ["O", "2a", 0, 0, 0], ["O", "4i", 0.0633, 0, 0.6684], ["O", "4i", 0.1254, 0, 0.3551], ["O", "4i", 0.2094, 0, 0.0501], ["O", "4i", 0.2995, 0, 0.7601], ["O", "4i", 0.3547, 0, 0.4291]], "relaxed_in": "r²SCAN", "before_relaxation": {"source": "a calculated one from the Materials Project", "space_group": "C2/m", "cell": {"a": 14.724, "b": 3.782, "c": 10.159, "beta": 132.78}, "sites": [["Bi", "4i", 0.3903, 0, 0.1408], ["Ti", "4i", 0.1187, 0, 0.5321], ["Ti", "4i", 0.1626, 0, 0.2175], ["O", "2a", 0, 0, 0], ["O", "4i", 0.0637, 0, 0.6694], ["O", "4i", 0.1258, 0, 0.3551], ["O", "4i", 0.2088, 0, 0.0499], ["O", "4i", 0.2992, 0, 0.7605], ["O", "4i", 0.3554, 0, 0.4295]]}}, "notes_on_the_results": {"notes": ["Through its 5 O, Bi shares edges with 4 Bi, and corners with 7 Ti. Through its 6 O, Ti1 shares edges with 3 Ti, and corners with 4 Bi and 3 Ti (Ti–O–Ti 161 to 169°). Through its 6 O, Ti2 shares edges with 2 Ti, and corners with 3 Bi and 4 Ti (Ti–O–Ti 153 to 180°).", "The TiO₂ in the mixture lies 14 meV per atom below its usual form, which is in space group P4_2/mnm (COD 9001681).", "Another structure of this formula, a measured one (COD 2101259) in space group C2/c, lies 3 meV per atom below the crystal, which counts as a tie, and has nearly the same volume.", "The relaxed crystal is itself among the listed phases, one from the Materials Project, and the Materials Project or the COD lists a sample in its space group.", "No moments survive from a start with parallel spins.", "The band gap is indirect, from the zone-boundary point k = (0.5, 0.5, 0) to the zone-boundary point k = (0, 0, 0.5). The least direct gap lies at the zone-boundary point k = (0, 0, 0.5). Here k is in the reciprocal axes of the conventional cell.", "Without spin–orbit coupling, a wide gap in r²SCAN of an oxide of Bi is typically within about 10% of the measured edge of absorption."]}, "run_times": {"relaxation_and_ground_state": ["r²SCAN single point, 3 runs (17 atoms): from 7 s (40 k-points) to 30 s (48 k-points, spin-polarised) on 4 vCPUs, summing to 66 s.", "r²SCAN relaxation (17 atoms, 48 k-points, 5 steps): 11 s on 4 vCPUs (AMD EPYC 9R45).", "r²SCAN single point with band energies, 4 runs (17 atoms, 48 k-points): from 6 s (bands at 25 k-points) to 40 s (bands at 114 k-points) on 4 vCPUs, summing to 61 s.", "r²SCAN+SOC single point with band energies (17 atoms, 40 k-points, bands at 11 k-points): 93 s on 4 vCPUs (AMD EPYC 7R43).", "Together these used 15 vCPU-minutes."]}}